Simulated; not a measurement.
{"formula": "ZnAlON", "space_group": "Pmc2_1", "property": "point defect", "of": {"defect": "Ni on Zn's site"}, "method": {"name": "HSE06 supercell at one k-point, with the atoms held where r²SCAN left them after a search in PBEsol, and corrected for its size", "program": "VASP 6.6.1, with our DFT code for the band gap and the permittivities, and pydefect 0.10.1 for the correction", "known_error": "Twelve levels of V to Ni in five semiconductors, none an oxide or halide, lay 0.2 eV too near the valence band on average and up to 0.75."}, "notes": ["Charges from +2 to −2 were calculated, in a supercell of 64 atoms whose images lie 9.8 Å apart. There, at one mean-value k-point, away from Γ, VASP relaxed 25 defect structures with PBEsol, and then, with r²SCAN, the best at each charge that the defect held. A relaxation stops, often at its first step in the second functional, once it is predicted to gain under 4 meV more in the first or 8 meV in the second, and that gain is counted. One that runs out of steps may have up to 50 meV left. The size correction (after Kumagai and Oba) uses a static permittivity of 8.4 to 10.0 by axis.", "VASP then ran HSE06 on four of the defect's structures and on the perfect cell, with the atoms held. Those are the states that were stable in r²SCAN or might become so, with any other spin that lay lowest in PBEsol but that neither of the two could hold, and the hybrid hasn't tested any other charge. The valence-band top is the perfect cell's highest level, moved by r²SCAN's step from its k-point to the true top, and the gap of 3.4 eV is HSE06's by our DFT code.", "Where Ni has a partly filled d or f shell, its levels are less sure, since its structures and spins come from semilocal functionals, and a hybrid too can misplace such a shell.", "An electron that might trap itself beside it wasn't sought. Only the nearest neighbours are listed, so longer bonds may be left out.", "The remaining notes are on the crystal's structure and ground state.", "The gap of an oxide of Zn, Cd, In or tetravalent Sn in r²SCAN is often half the real one."], "caution": "Some of these results are doubtful; see the notes after them.", "values": {"host_band_gap_eV": 3.44, "stable_charges": [1, 0, -1], "transition_levels": [{"charges": "+1/0", "above_valence_band_eV": 0.45, "below_conduction_band_eV": 2.99}, {"charges": "0/-1", "above_valence_band_eV": 3.09, "below_conduction_band_eV": 0.35}]}, "structure": {"cell": {"a": 3.146, "b": 5.514, "c": 5.084}, "sites": [["Zn", "2a", 0, 0.1504, 0], ["Al", "2b", 0.5, 0.3352, 0.4872], ["O", "2b", 0.5, 0.3609, 0.8456], ["N", "2a", 0, 0.1899, 0.3849]], "relaxed_in": "r²SCAN", "starting_structure": "a calculated one from the Open Quantum Materials Database"}, "ground_state": {"method": "r²SCAN", "program": "our DFT code", "energy_above_hull_meV_per_atom": 0, "magnetic_order": "none"}, "notes_on_the_results": {"notes": ["As the Fermi level rises through the gap, the defect's charge goes from +1 to 0, then −1. (+1/0) lies 0.45 eV above the valence-band top and 2.99 eV below the conduction-band bottom. (0/−1) lies 3.09 eV above the valence-band top and 0.35 eV below the conduction-band bottom.", "Counting from the valence-band top, the study from r²SCAN's energies, in the same gap, has (+1/0) at 0.99 eV; (0/−1) at 3.06 eV.", "At a charge of 0, with two unpaired electrons and 89% of the atoms' spin on one Ni, it has 2 N at 1.94 to 2.01 Å and 2 O at 2.06 to 2.14 Å, where Zn had 2 N at 1.97 Å and 2 O at 2.11 Å. At a charge of −1, with one unpaired electron and 95% of the atoms' spin on one Ni, it has 2 N at 1.87 Å, where Zn had 2 N at 1.97 Å and 2 O at 2.11 Å (of which 2 O are now 2.62 Å away), and lies 0.5 Å off the site. At a charge of +1, with three unpaired electrons and 71% of the atoms' spin on one Ni, it has 2 N at 1.90 Å and 2 O at 2.02 Å, where Zn had 2 N at 1.97 Å and 2 O at 2.11 Å.", "In HSE06 some of the charge is in a band at a charge of +2, so that state is left out.", "HSE06 often makes so wide a gap too narrow, by a few tenths of an eV or, in the widest, by over 2 eV, so levels may lie further from one edge or both than is given, and one just inside the true gap may be missed."]}, "run_times": {"this_property": ["Our DFT code, r²SCAN single point (8 atoms, 108 k-points): 6 s on 4 vCPUs (AMD EPYC).", "Our DFT code, HSE06 single point with band energies (8 atoms, 108 k-points, bands at 4 k-points): 34 s on 16 vCPUs (AMD EPYC).", "Our DFT code, r²SCAN single point with band energies (8 atoms, 250 k-points, bands at 4 k-points): 9 s on 4 vCPUs (AMD EPYC).", "Our DFT code, r²SCAN DFPT Γ-point phonons, permittivity and Born charges with their ground state (8 atoms, 168 k-points, further k-points of its own for the field's response): 18 s on 16 vCPUs (AMD EPYC).", "pydefect, finite-size charge corrections, 27 runs: 2 to 3 s each on 4 vCPUs (AMD EPYC), summing to 58 s.", "Its runs, timed or not, include those on the perfect crystal, and the semilocal search for the defect's structures."]}}